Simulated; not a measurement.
{"formula": "Sr2GaSiP", "space_group": "P2_1/m", "property": "orbital make-up of the electronic states", "method": {"name": "r²SCAN+rVV10, with Löwdin's projections of the states", "program": "our DFT code", "known_error": "In our tests on 61 crystals, our DFT code and VASP agreed within 0.05 eV on a centre and 1 point on a share nine times in ten, but another choice of orbitals often changes a share by 10 to 60% of itself, and typically moves a centre by 0.1 eV, or by 0.3 for an early metal's d and 0.7 for a metal's p."}, "notes": ["Our DFT code projects the states on free atoms' orbitals, made orthogonal by Löwdin's method, and our own script averages over energy, so counts and shares are approximate.", "A shell's centre is the mean energy of the middle 80% of its filled states, over all its element's atoms, and its marks are the means around their 10% and 90% points. Its count includes its share of the bonds, so a formally empty shell has one too.", "Energies are from the valence-band top, and states are counted down to −17 eV. A shell may have gaps between its marks, so its centre is a mean and needn't be a level. Weight in a distant band can pull a mark far out, and the centre too.", "The shares of the highest filled and the lowest empty state are means over any states that are degenerate with them. Those within 0.3 eV can differ, since a flatter band nearby can outweigh that state.", "The rest of the states lies in shells that aren't named, such as most elements' outer s, or in no orbital, as between the atoms. Most metals' empty p shells aren't projected on, so their neighbours' counts and shares take in part of that weight.", "The empty d shell of Sr is projected on for the shares, and not for the counts.", "The d shell of Sr is wide enough to take in part of the neighbours' states, so its weight in the filled states can be too high."], "caution": "The crystal's structure or ground state is in some doubt; see the notes after the results.", "values": {"filled_shells": {"Ga 4s": {"electrons_per_atom": 1.1, "centre_eV": -7.23, "lower_mark_eV": -10.3, "upper_mark_eV": -4.0}, "Ga 4p": {"electrons_per_atom": 2.2, "centre_eV": null, "lower_mark_eV": null, "upper_mark_eV": -1.3}, "Si 3p": {"electrons_per_atom": 3.5, "centre_eV": -1.72, "lower_mark_eV": -4.6, "upper_mark_eV": -0.8}, "P 3p": {"electrons_per_atom": 4.6, "centre_eV": -2.09, "lower_mark_eV": -4.0, "upper_mark_eV": -0.9}}, "shares_within_0.3_eV_of_the_valence_band_top_percent": {"P 3p": 44, "Si 3p": 36, "Ga 4p": 10, "Sr 4d": 8, "the rest": 3}, "shares_within_0.3_eV_of_the_conduction_band_bottom_percent": {"Sr 4d": 42, "Ga 4p": 35, "P 3p": 9, "Si 3p": 6, "Ga 4s": 1, "the rest": 6}, "shares_of_the_highest_filled_state_percent": {"P 3p": 45, "Si 3p": 39, "Ga 4p": 11, "Sr 4d": 3, "the rest": 2}, "shares_of_the_lowest_empty_state_percent": {"Sr 4d": 48, "Ga 4p": 36, "P 3p": 7, "Si 3p": 2, "Ga 4s": 1, "the rest": 6}}, "structure": {"cell": {"a": 7.446, "b": 4.199, "c": 9.317, "beta": 107.5}, "sites": [["Sr", "2e", 0.1842, 0.25, 0.4029], ["Sr", "2e", 0.231, 0.25, 0.964], ["Ga", "2e", 0.5024, 0.25, 0.7344], ["Si", "2e", 0.68, 0.25, 0.3004], ["P", "2e", 0.823, 0.25, 0.8232]], "relaxed_in": "r²SCAN+rVV10", "starting_structure": "a calculated one from the Alexandria database"}, "ground_state": {"method": "r²SCAN+rVV10", "program": "our DFT code", "energy_above_hull_meV_per_atom": 102, "magnetic_order": "none"}, "notes_on_the_results": {"notes": ["Part of Ga 4p lies far down, among the s bands, which pull its lower mark down to −8.6 eV, and can pull its centre too, which comes out at −3.67 eV, so neither is given as a value.", "The remaining notes are on the crystal's structure and ground state.", "In r²SCAN+rVV10, a gap as narrow as this crystal's is often half the real one, or less."]}, "run_times": {"this_property": ["Our DFT code, r²SCAN+rVV10 single point with density of states, 2 runs (10 atoms, 112 k-points, 728-point k-mesh for the density of states): 29 s each on 16 vCPUs (AMD EPYC).", "Of these, the runs added for the analysis of the shells (methods run: r²SCAN+rVV10) used 7.7 vCPU-minutes.", "Of these, the runs added for the analysis of the band edges (methods run: r²SCAN+rVV10) used 7.7 vCPU-minutes.", "A calculation may also rest on runs that weren't added for it."]}}